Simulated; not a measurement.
{"formula": "SmTl", "space_group": "Pm-3m", "property": "plasma frequency and Fermi velocity", "method": {"name": "r²SCAN", "program": "Our DFT code and BoltzTraP2 26.3.1", "known_error": "In our tests on 28 metals, its plasma frequencies missed the measured ones by 13% in the median and were mostly too high, most of all in the magnets Fe and FeSn, at 1.7 and 2.6 times the measured."}, "notes": ["BoltzTraP2 interpolated the bands from 140 irreducible k-points. The sums over the Fermi surface are at 300 K, without spin–orbit coupling. The plasma frequency is Drude's, unscreened. All electrons are taken to have one mean free path λ, which isn't calculated. Correlations that make electrons heavier are left out.", "The remaining notes are on the crystal's structure and ground state.", "Sm is calculated as trivalent, with its 4f electrons held in the core, so their moment and levels are left out. Its PAW file is pslibrary's, regenerated with an added f projector that was set by agreement with VASP.", "The ground state's values with spin–orbit coupling are our DFT code's without it, plus the changes that VASP finds in r²SCAN, since our DFT code can't add it with our PAW files that hold 4f electrons in the core."], "values": {"plasma_frequency_eV": 3.76, "rms_fermi_velocity_1e5_m_per_s": 4.84, "resistivity_times_mean_free_path_1e-16_ohm_m2": 24.2}, "structure": {"cell": {"a": 3.835}, "sites": [["Sm", "1a", 0, 0, 0], ["Tl", "1b", 0.5, 0.5, 0.5]], "relaxed_in": "r²SCAN", "starting_structure": "a measured one from the Crystallography Open Database"}, "ground_state": {"method": "r²SCAN", "program": "our DFT code", "energy_above_hull_meV_per_atom": 0, "magnetic_order_without_4f_moments": "none"}, "notes_on_the_results": {"notes": ["On their own k-mesh, these sums have 0.65 states per eV and atom at the Fermi level."]}, "run_times": {"this_property": ["Our DFT code, r²SCAN single point with band energies, 3 runs (2 atoms, 864 k-points): from 8 s (bands at 60 k-points) to 9 s (bands at 320 k-points) on 4 vCPUs (AMD EPYC), summing to 25 s.", "BoltzTraP2, band interpolation and Boltzmann transport, 2 runs (2 atoms, 3 bands): 7 s (140 irreducible k-points) and 8 s (60 irreducible k-points) on 4 vCPUs (Intel Xeon).", "Together these used 2.7 vCPU-minutes."]}}